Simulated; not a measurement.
{"series": "O crossing amorphous W–N", "what_changes": "the share of N", "about": "These values are gathered from the members' own records, and the series may have further members that aren't given here. A pair of members is compared in the methods that have both. The methods disagree on it if two put it in opposite orders, each by more than any stated margin, and it's otherwise too close to tell if one is within that margin. Signs are counted likewise. A percentage is null where the mean size is within the margin. Agreement between methods doesn't show that they're right.", "quantities": [{"quantity": "the solution energy at a cell's lowest site, from the element's gas (or diamond, or α-boron), in eV", "methods_and_checks": ["Plane-wave PAW DFT in VASP 6.6.1, as means over periodic cells of 100 to 120 atoms that learned potentials quenched. The learned potential PET-MAD-S 1.6 mapped the guest's sites and hops. r²SCAN chose among them, and relaxed the lowest site and the highest saddle. PBEsol and RPBE are single points on those structures, scaled to their own volumes of the host, and may themselves prefer others. No value includes vibrations, and the search can miss a lower site or chain. Between the cells of one glass, the activation energy of diffusion has a standard deviation of about 15%. The solution energy's is 0.06 eV for H in alloys and 0.2 eV in nitrides and carbides (of a typical 0.4 eV), 0.2 to 0.3 eV for N, O and F (about 10%), 0.3 to 0.4 eV for B, C and Cl (35 to 50%), and 0.2, 0.45 and 0.7 eV for He, S and Ar (about 20%). Br's is 0.7 eV, as large as its typical value. A smaller difference between two hosts may be chance. This sort of case hasn't been checked against measurements. For H in metallic glasses, the same calculation mostly gave barriers that were too high, by 30 to 80%, and too low a D."], "members": [{"member": "amorphous W₄N", "note": "Its record lists doubts.", "r²SCAN": -2.9, "PBEsol": -2.89, "RPBE": -2.3}, {"member": "amorphous W₂N", "note": "Its record lists doubts.", "r²SCAN": -3.46, "PBEsol": -3.46, "RPBE": -2.81}, {"member": "amorphous WN", "note": "The mean activation energies are over only 1 of the 3 cells. Its record lists doubts.", "r²SCAN": -2.85, "PBEsol": -2.77, "RPBE": -2.19}], "agreement": {"margin": 0.05, "all methods": {"on_each_member's_sign": {"agree": 3, "disagree": 0}, "on_each_pair's_order": {"agree": 2, "disagree": 0, "too_close_to_tell": 1}}, "PBEsol against r²SCAN": {"on_each_member's_sign": {"agree": 3, "disagree": 0}, "on_each_pair's_order": {"agree": 2, "disagree": 0, "too_close_to_tell": 1}, "mean_difference": 0.03, "mean_absolute_difference_as_percent_of_the_mean_size": 1.0, "mean_absolute_difference_in_changes_between_members_as_percent_of_their_mean_size": 13.1}, "RPBE against r²SCAN": {"on_each_member's_sign": {"agree": 3, "disagree": 0}, "on_each_pair's_order": {"agree": 2, "disagree": 0, "too_close_to_tell": 1}, "mean_difference": 0.637, "mean_absolute_difference_as_percent_of_the_mean_size": 20.7, "mean_absolute_difference_in_changes_between_members_as_percent_of_their_mean_size": 9.8}}}, {"quantity": "the activation energy of permeation: the highest saddle on the lowest endless chain, from the element's gas (or diamond, or α-boron), in eV", "methods_and_checks": ["Plane-wave PAW DFT in VASP 6.6.1, as means over periodic cells of 100 to 120 atoms that learned potentials quenched. The learned potential PET-MAD-S 1.6 mapped the guest's sites and hops. r²SCAN chose among them, and relaxed the lowest site and the highest saddle. PBEsol and RPBE are single points on those structures, scaled to their own volumes of the host, and may themselves prefer others. No value includes vibrations, and the search can miss a lower site or chain. Between the cells of one glass, the activation energy of diffusion has a standard deviation of about 15%. The solution energy's is 0.06 eV for H in alloys and 0.2 eV in nitrides and carbides (of a typical 0.4 eV), 0.2 to 0.3 eV for N, O and F (about 10%), 0.3 to 0.4 eV for B, C and Cl (35 to 50%), and 0.2, 0.45 and 0.7 eV for He, S and Ar (about 20%). Br's is 0.7 eV, as large as its typical value. A smaller difference between two hosts may be chance. This sort of case hasn't been checked against measurements. For H in metallic glasses, the same calculation mostly gave barriers that were too high, by 30 to 80%, and too low a D."], "members": [{"member": "amorphous W₄N", "note": "Its record lists doubts.", "PBEsol": -0.69, "RPBE": -0.17}, {"member": "amorphous W₂N", "note": "Its record lists doubts.", "PBEsol": -0.46, "RPBE": -0.03}, {"member": "amorphous WN", "note": "The mean activation energies are over only 1 of the 3 cells. Its record lists doubts.", "r²SCAN": -0.03, "PBEsol": -0.21, "RPBE": 0.3}]}, {"quantity": "the activation energy of diffusion: the highest saddle on the lowest endless chain, over the lowest site, in eV", "methods_and_checks": ["Plane-wave PAW DFT in VASP 6.6.1, as means over periodic cells of 100 to 120 atoms that learned potentials quenched. The learned potential PET-MAD-S 1.6 mapped the guest's sites and hops. r²SCAN chose among them, and relaxed the lowest site and the highest saddle. PBEsol and RPBE are single points on those structures, scaled to their own volumes of the host, and may themselves prefer others. No value includes vibrations, and the search can miss a lower site or chain. Between the cells of one glass, the activation energy of diffusion has a standard deviation of about 15%. The solution energy's is 0.06 eV for H in alloys and 0.2 eV in nitrides and carbides (of a typical 0.4 eV), 0.2 to 0.3 eV for N, O and F (about 10%), 0.3 to 0.4 eV for B, C and Cl (35 to 50%), and 0.2, 0.45 and 0.7 eV for He, S and Ar (about 20%). Br's is 0.7 eV, as large as its typical value. A smaller difference between two hosts may be chance. This sort of case hasn't been checked against measurements. For H in metallic glasses, the same calculation mostly gave barriers that were too high, by 30 to 80%, and too low a D."], "members": [{"member": "amorphous W₄N", "note": "Its record lists doubts.", "r²SCAN": 2.27, "PBEsol": 2.19, "RPBE": 2.13}, {"member": "amorphous W₂N", "note": "Its record lists doubts.", "r²SCAN": 2.99, "PBEsol": 3.0, "RPBE": 2.79}, {"member": "amorphous WN", "note": "The mean activation energies are over only 1 of the 3 cells. Its record lists doubts.", "r²SCAN": 2.64, "PBEsol": 2.43, "RPBE": 2.35}], "agreement": {"margin": 0.05, "all methods": {"on_each_member's_sign": {"agree": 3, "disagree": 0}, "on_each_pair's_order": {"agree": 3, "disagree": 0}}, "PBEsol against r²SCAN": {"on_each_member's_sign": {"agree": 3, "disagree": 0}, "on_each_pair's_order": {"agree": 3, "disagree": 0}, "mean_difference": -0.0933, "mean_absolute_difference_as_percent_of_the_mean_size": 3.8, "mean_absolute_difference_in_changes_between_members_as_percent_of_their_mean_size": 30.6}, "RPBE against r²SCAN": {"on_each_member's_sign": {"agree": 3, "disagree": 0}, "on_each_pair's_order": {"agree": 3, "disagree": 0}, "mean_difference": -0.21, "mean_absolute_difference_as_percent_of_the_mean_size": 8.0, "mean_absolute_difference_in_changes_between_members_as_percent_of_their_mean_size": 20.8}}}]}